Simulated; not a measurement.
{"material": "amorphous In₀.₆Nb₀.₄O₁.₉ on 4H-SiC", "family": "amorphous insulators on GaN and silicon carbide", "design": {"channel": "4H-SiC", "host": "In", "guest": "Nb", "share": 0.4, "nitrogen": 0}, "what": "one cell of amorphous In₀.₆Nb₀.₄O₁.₉", "formula": "In23Nb15O72", "method": "Quenched from the melt with the learned potential PET-MAD, which also gave the vibrations, and relaxed with its cell in r²SCAN (our DFT code). The gap with vibrations is from one snapshot, so its difference from the gap at rest is noisy. A gap is at Γ. It passes over one filled level for every 20 anions, and up to as many empty ones that are spread over fewer than ten atoms. The optical permittivity is from r²SCAN in VASP.", "check_against_measurements": {"summary": "Barriers for holes were compared with 18 photoemission values from three groups, mostly of simple oxides on GaN. A change of insulator within one group's values was 0.63 eV off, against 1.03 eV for predicting no change, but among the metal oxides alone it was hardly better than predicting no change. Barriers for electrons failed the same check (1.6 eV off, no better than no change), and oxynitrides, the interface's own dipole and the other properties are unchecked.", "properties": {"barrier for holes": {"bar": "missed, with an error in a change of 0.63 eV, where 0.5 was allowed and predicting no change gives 1.03", "least_change_taken_as_resolved": "0.65 eV"}}, "failed": {"barrier for electrons": "an error in a change of 1.63 eV, against a bar of 0.50 and 1.60 for predicting no change"}}, "known_limit": "Against 12 measured cases on GaN and SiC, ten of this method's conduction edges were within about 0.8 eV, as often high as low. MgO's was about 3 eV too low, and that of an oxide of Al and Ti 1.5 eV too high. So a change in the barrier for electrons between insulators was no better than predicting none.", "caveats": ["By our own rule, a cell is partly crystallised if its cations' strongest Bragg peak is over half a perfect crystal's. Glassy ones have 0.15 to 0.4 of it, and some lie between.", "The hybrid's gaps of these glasses can miss those of real films by about 2 eV either way. Silica's is 9.9 eV against a measured 8.9 (Afanas'ev and Stesmans, 2000), and MgO's barriers on GaN are 2.3 eV for holes and 0.1 for electrons, against a measured 1.2 and 2.8 (Supardan and colleagues, 2019)."], "quench_ps": 14.7, "partly_crystallised": false, "density_g_cm3": 5.459, "optical_permittivity_zz": 3.984, "gap_ev": {"r2scan": 2.922, "hse06": 3.935, "dielectric_dependent_pbe0": 4.687, "dielectric_dependent_pbe0_with_vibrations": 4.606}, "cations": {"In": {"anions_around": 5.435, "median_bond_angstrom": 2.138}, "Nb": {"anions_around": 5.4, "median_bond_angstrom": 1.947}}, "largest_force_left_ev_angstrom": 0.05, "structure_from_learned_potential": {"lattice_angstrom": [[11.702, 0.0, 0.0], [0.0, 11.702, 0.0], [0.0, 0.0, 11.702]], "sites_fractional": [["O", 0.317, 0.7357, 0.3795], ["Nb", 0.8595, 0.7854, 0.2306], ["O", 0.5185, 0.8688, 0.4479], ["O", 0.323, 0.0185, 0.8131], ["O", 0.8247, 0.4629, 0.6827], ["Nb", 0.8256, 0.3111, 0.1593], ["Nb", 0.511, 0.1822, 0.4671], ["Nb", 0.1755, 0.8525, 0.0276], ["In", 0.6589, 0.7603, 0.4243], ["O", 0.5568, 0.5991, 0.004], ["In", 0.3087, 0.1095, 0.657], ["O", 0.4671, 0.7567, 0.1919], ["O", 0.9298, 0.9395, 0.6776], ["O", 0.5958, 0.327, 0.578], ["O", 0.5186, 0.279, 0.847], ["O", 0.1462, 0.1667, 0.7088], ["In", 0.2296, 0.1525, 0.1352], ["O", 0.6453, 0.1062, 0.4406], ["O", 0.97, 0.3761, 0.2865], ["O", 0.7189, 0.7523, 0.1291], ["In", 0.8361, 0.2787, 0.8927], ["In", 0.9925, 0.2308, 0.391], ["In", 0.5771, 0.4349, 0.9409], ["O", 0.7612, 0.441, 0.2089], ["O", 0.1118, 0.5062, 0.0859], ["O", 0.4002, 0.4848, 0.3991], ["O", 0.5054, 0.0982, 0.6337], ["In", 0.4184, 0.3776, 0.2328], ["O", 0.3955, 0.1493, 0.0614], ["O", 0.8348, 0.1951, 0.2746], ["O", 0.1068, 0.721, 0.9452], ["In", 0.3019, 0.8458, 0.7436], ["O", 0.0984, 0.1311, 0.2549], ["O", 0.3679, 0.2637, 0.5762], ["O", 0.518, 0.347, 0.088], ["Nb", 0.0432, 0.9859, 0.3137], ["O", 0.298, 0.8289, 0.9285], ["In", 0.6135, 0.1329, 0.7779], ["O", 0.6833, 0.6952, 0.7939], ["O", 0.5668, 0.6171, 0.3425], ["In", 0.1366, 0.7245, 0.3408], ["O", 0.9376, 0.5652, 0.9455], ["O", 0.7491, 0.2414, 0.7348], ["O", 0.0992, 0.7409, 0.5176], ["Nb", 0.7722, 0.3454, 0.6014], ["In", 0.3461, 0.9137, 0.4269], ["In", 0.7261, 0.0528, 0.2781], ["In", 0.405, 0.9851, 0.9675], ["O", 0.7493, 0.4345, 0.91], ["O", 0.9072, 0.699, 0.7108], ["O", 0.9261, 0.7891, 0.0717], ["Nb", 0.5463, 0.6557, 0.7222], ["O", 0.9047, 0.1067, 0.9235], ["In", 0.8638, 0.519, 0.3437], ["Nb", 0.0251, 0.6409, 0.6062], ["O", 0.1582, 0.2164, 0.9868], ["O", 0.4008, 0.0888, 0.4095], ["O", 0.7911, 0.6795, 0.3429], ["O", 0.7217, 0.2461, 0.0478], ["O", 0.39, 0.6394, 0.8038], ["O", 0.5743, 0.6135, 0.5727], ["O", 0.1872, 0.9209, 0.3462], ["O", 0.5231, 0.3056, 0.3588], ["Nb", 0.5543, 0.183, 0.0631], ["In", 0.8134, 0.5766, 0.8224], ["O", 0.2934, 0.9441, 0.5927], ["O", 0.529, 0.857, 0.9785], ["O", 0.5506, 0.4974, 0.7715], ["O", 0.1518, 0.7528, 0.1564], ["O", 0.9423, 0.9634, 0.1836], ["Nb", 0.0184, 0.6442, 0.0535], ["O", 0.4757, 0.8069, 0.7003], ["In", 0.1338, 0.4352, 0.2426], ["Nb", 0.8809, 0.9628, 0.009], ["O", 0.9724, 0.0574, 0.432], ["O", 0.341, 0.4853, 0.6422], ["Nb", 0.5739, 0.7399, 0.0693], ["O", 0.3605, 0.5414, 0.1852], ["O", 0.5814, 0.12, 0.201], ["O", 0.7574, 0.0049, 0.088], ["O", 0.9406, 0.3273, 0.0507], ["Nb", 0.4133, 0.6407, 0.2938], ["O", 0.9847, 0.8216, 0.3349], ["O", 0.1302, 0.3099, 0.4851], ["In", 0.078, 0.1172, 0.8638], ["O", 0.067, 0.9602, 0.965], ["Nb", 0.2563, 0.5683, 0.7587], ["O", 0.2625, 0.9752, 0.0986], ["O", 0.2575, 0.3101, 0.223], ["O", 0.9479, 0.5655, 0.4969], ["O", 0.6892, 0.9784, 0.7315], ["O", 0.7526, 0.8867, 0.3156], ["In", 0.092, 0.3793, 0.9598], ["In", 0.2549, 0.4347, 0.4923], ["Nb", 0.8144, 0.8597, 0.7195], ["In", 0.5735, 0.4695, 0.453], ["O", 0.7472, 0.4276, 0.4554], ["In", 0.0622, 0.3168, 0.6516], ["O", 0.9538, 0.6303, 0.2149], ["O", 0.9984, 0.3116, 0.8188], ["O", 0.1713, 0.5465, 0.3696], ["O", 0.5739, 0.0773, 0.942], ["O", 0.7201, 0.8185, 0.5816], ["O", 0.1808, 0.7067, 0.7212], ["In", 0.4613, 0.3578, 0.699], ["O", 0.1168, 0.5013, 0.6491], ["O", 0.8278, 0.8737, 0.8878], ["In", 0.5722, 0.9294, 0.6053], ["O", 0.9089, 0.277, 0.5515], ["O", 0.2163, 0.4641, 0.8673]]}, "structure_after_r2scan": {"lattice_angstrom": [[11.76, 0.121, 0.023], [0.121, 11.669, 0.006], [0.023, 0.006, 11.496]], "sites_fractional": [["O", 0.3038, 0.7349, 0.3696], ["Nb", 0.8406, 0.7873, 0.2236], ["O", 0.5111, 0.863, 0.4516], ["O", 0.301, 0.0272, 0.8179], ["O", 0.8092, 0.4636, 0.6846], ["Nb", 0.8188, 0.3222, 0.1573], ["Nb", 0.5062, 0.1802, 0.4648], ["Nb", 0.1801, 0.8545, 0.0363], ["In", 0.6494, 0.7506, 0.4302], ["O", 0.5455, 0.596, 0.9959], ["In", 0.3046, 0.1086, 0.6495], ["O", 0.4621, 0.7545, 0.1803], ["O", 0.9179, 0.944, 0.6701], ["O", 0.5897, 0.3272, 0.5761], ["O", 0.5042, 0.2851, 0.8409], ["O", 0.1525, 0.1816, 0.7104], ["In", 0.235, 0.1552, 0.1562], ["O", 0.6439, 0.0943, 0.4678], ["O", 0.9596, 0.3779, 0.2883], ["O", 0.7244, 0.7393, 0.1127], ["In", 0.8438, 0.2702, 0.8953], ["In", 0.9788, 0.2305, 0.393], ["In", 0.5767, 0.4295, 0.9352], ["O", 0.7621, 0.459, 0.2013], ["O", 0.116, 0.4977, 0.084], ["O", 0.4047, 0.4832, 0.3904], ["O", 0.4912, 0.102, 0.643], ["In", 0.4144, 0.3684, 0.2182], ["O", 0.4081, 0.1902, 0.1346], ["O", 0.8144, 0.2192, 0.2832], ["O", 0.127, 0.7122, 0.9524], ["In", 0.2958, 0.8341, 0.7434], ["O", 0.0884, 0.1506, 0.2606], ["O", 0.3672, 0.263, 0.5576], ["O", 0.5465, 0.3522, 0.0978], ["Nb", 0.0496, 0.9885, 0.2905], ["O", 0.3052, 0.8275, 0.9304], ["In", 0.6021, 0.1396, 0.7864], ["O", 0.6758, 0.6922, 0.8004], ["O", 0.5613, 0.6184, 0.3322], ["In", 0.117, 0.7098, 0.3368], ["O", 0.9382, 0.5739, 0.9477], ["O", 0.7415, 0.2408, 0.7441], ["O", 0.0739, 0.7545, 0.5058], ["Nb", 0.7627, 0.343, 0.6059], ["In", 0.3423, 0.9053, 0.4272], ["In", 0.7545, 0.0537, 0.3196], ["In", 0.4095, 0.9732, 0.9558], ["O", 0.7507, 0.4299, 0.9194], ["O", 0.897, 0.7059, 0.7175], ["O", 0.9418, 0.7891, 0.0737], ["Nb", 0.5426, 0.6626, 0.7181], ["O", 0.9335, 0.1058, 0.9318], ["In", 0.8628, 0.5204, 0.3491], ["Nb", 0.0159, 0.6539, 0.61], ["O", 0.1735, 0.2146, 0.9957], ["O", 0.4025, 0.0814, 0.4088], ["O", 0.7894, 0.6805, 0.3415], ["O", 0.7259, 0.2309, 0.0467], ["O", 0.374, 0.6486, 0.7711], ["O", 0.577, 0.6198, 0.5654], ["O", 0.186, 0.9463, 0.3508], ["O", 0.5251, 0.2948, 0.3514], ["Nb", 0.565, 0.1789, 0.0905], ["In", 0.8092, 0.5742, 0.829], ["O", 0.2861, 0.9398, 0.5949], ["O", 0.5416, 0.8513, 0.9644], ["O", 0.5383, 0.5027, 0.767], ["O", 0.1675, 0.7516, 0.1628], ["O", 0.0662, 0.9684, 0.1244], ["Nb", 0.0287, 0.6418, 0.054], ["O", 0.4787, 0.8184, 0.7058], ["In", 0.1193, 0.4338, 0.2468], ["Nb", 0.9208, 0.9589, 0.0037], ["O", 0.9314, 0.0547, 0.3891], ["O", 0.3155, 0.4728, 0.631], ["Nb", 0.573, 0.7335, 0.0613], ["O", 0.3556, 0.5378, 0.1755], ["O", 0.6136, 0.0922, 0.2089], ["O", 0.8425, 0.9708, 0.1477], ["O", 0.9426, 0.3248, 0.0551], ["Nb", 0.4048, 0.6376, 0.2848], ["O", 0.9769, 0.8407, 0.3046], ["O", 0.117, 0.3076, 0.4862], ["In", 0.1264, 0.0989, 0.8679], ["O", 0.0794, 0.9306, 0.9179], ["Nb", 0.24, 0.563, 0.749], ["O", 0.2818, 0.9871, 0.0847], ["O", 0.2534, 0.3161, 0.2647], ["O", 0.941, 0.5678, 0.5054], ["O", 0.6802, 0.985, 0.741], ["O", 0.7352, 0.879, 0.3173], ["In", 0.0952, 0.3721, 0.9577], ["In", 0.2631, 0.4022, 0.4658], ["Nb", 0.8078, 0.8663, 0.7234], ["In", 0.5744, 0.468, 0.441], ["O", 0.7444, 0.426, 0.4546], ["In", 0.0543, 0.3264, 0.653], ["O", 0.9719, 0.6301, 0.2256], ["O", 0.9913, 0.332, 0.8188], ["O", 0.1698, 0.5391, 0.3759], ["O", 0.5481, 0.0848, 0.9563], ["O", 0.716, 0.8228, 0.5847], ["O", 0.1643, 0.7084, 0.7121], ["In", 0.4502, 0.3654, 0.6912], ["O", 0.0942, 0.5104, 0.6667], ["O", 0.8303, 0.8872, 0.8954], ["In", 0.5727, 0.9403, 0.6013], ["O", 0.9002, 0.2714, 0.5582], ["O", 0.2225, 0.4599, 0.8664]]}, "run_times": ["r²SCAN and HSE06 on the channel's crystal in our DFT code (8 atoms): 8 s on 16 vCPUs (Intel Xeon).", "melt, quench and vibrations of the glass with PET-MAD, 6 runs (110 atoms): 2,254 to 3,776 s each on 4 vCPUs (AMD EPYC).", "r²SCAN relaxation of the glass in our DFT code, 6 runs (110 atoms): 242 to 1,041 s each on 16 vCPUs (Intel Xeon).", "levels of the glass in our DFT code, once with HSE06 and twice with dielectric-dependent PBE0, 6 runs (110 atoms): 307 to 687 s each on 16 vCPUs (AMD EPYC, Intel Xeon).", "melt and quench of the insulator on the channel with PET-MAD, 10 runs (279 atoms): 1,033 to 1,771 s each on 16 vCPUs (AMD EPYC, Intel Xeon).", "r²SCAN relaxation of the stack in our DFT code, 10 runs (375 atoms): 242 to 481 s each on 16 vCPUs (Intel Xeon)."]}